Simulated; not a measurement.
{"formula": "YSb", "space_group": "Fm-3m", "property": "core-level shift in X-ray photoemission", "of": {"line": "Sb 3d", "reference": "antimony, in space group 166"}, "method": {"name": "r²SCAN without spin–orbit coupling, with a core electron taken out of one atom in a supercell of 32 atoms, and the valence electrons relaxed (ΔSCF). Our own script subtracts the reference crystal's result", "program": "VASP 6.6.1", "known_error": "In our tests on 43 lines of metals it missed the measured shifts by 0.3 eV on average, and Pd's and Pt's in intermetallics were about 0.6 too high."}, "notes": ["A positive shift is a higher binding energy than the reference's. The initial-state part is from the level's depth in the ground state, and the screening part is positive where the hole is screened less well than in the reference. Satellites, vibrations and surfaces are left out.", "The level's depth is from the crystal's own cell, and the screening part from two runs of the supercell with the same settings, with the hole and without. There the hole's atom is a species of its own, and the others may have softer PAW files.", "The reference was calculated at its measured structure."], "caution": "Some of these results are doubtful; see the notes after them.", "structure": {"cell": {"a": 6.183}, "sites": [["Y", "4a", 0, 0, 0], ["Sb", "4b", 0.5, 0.5, 0.5]], "relaxed_in": "r²SCAN+rVV10", "starting_structure": "a measured one from the Crystallography Open Database"}, "values": {"binding_energy_from_the_fermi_level_eV": 526.9, "binding_energy_shift_eV": -1.3, "initial_state_part_eV": -1.54, "screening_part_eV": 0.24, "counted_from": "the Fermi level", "reference_counted_from": "the Fermi level"}, "ground_state": {"method": "r²SCAN+rVV10", "program": "our DFT code", "energy_above_hull_meV_per_atom": 0, "magnetic_order": "none"}, "notes_on_the_results": {"notes": ["The crystal has too few states at the Fermi level to take the hole's electron, so the supercell is left charged, with no correction for that. The energies may be too low by 0.1 to 0.3 eV."]}, "run_times": {"this_property": ["VASP, r²SCAN ground state with its core levels, 2 runs (2 atoms): 26 s (15×15×15 k-mesh) and 48 s (3,584 k-points) on 16 vCPUs.", "VASP, r²SCAN ΔSCF core-level binding energy from a ground state and a core-hole run, 3 runs (32 atoms, 3×3×3 k-mesh): 2.2 to 3.7 min each on 16 vCPUs (AMD EPYC), summing to 8.9 min.", "Together these used 2.7 vCPU-hours.", "Its runs, timed or not, include those on its reference."]}}